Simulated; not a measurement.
{"subject": "Segregation of N as an interstitial to the Σ3 (111)[1-10] symmetric tilt boundary of NiAl (CsCl type)", "series": ["Guests as interstitials at the Σ3 (111)[1-10] symmetric tilt boundary of NiAl (CsCl type), in which the guest changes", "N as an interstitial at the grain boundaries of NiAl (CsCl type), in which the boundary changes"], "method": "Plane-wave PAW r²SCAN, at a cutoff of 510 eV, with no spin–orbit coupling, zero-point energy or entropy. The periodic cell has 128 sites and one guest for every 0.57 nm² of the boundary, 8.1 Å from its images. Its size is fixed, and its second boundary, whose atoms are held, is 13.6 Å away. The learned potential PET-MAD proposed forms at the boundary from 49 starts. r²SCAN relaxed 5 of those forms, mostly the likeliest to be lowest. The perfect crystal, in a cell of 128 sites, was searched likewise. Throughout, the perfect crystal included, the guest is an added atom. It may prefer another sort of site, which isn't compared here. A guest beside a vacancy wasn't tried, and a large one may lie lower there. Relaxations ran to 0.015 eV/Å, looser than the program's default, on 6 k-points with a Gaussian smearing of 0.25 eV. Each energy is a single point on 35 k-points, at a smearing of 0.15 eV, with a search for lower electronic states, extrapolated to no smearing. In those the program solves a few k-points and interpolates to the rest, which isn't its default, and the search's trials take a coarser mesh. The other cells' meshes are about as dense. The other methods are such single points on r²SCAN's lowest structures, scaled to their own volume of NiAl: PBEsol (480 eV, lengths × 0.9993) and RPBE (480 eV, lengths × 1.0186). Neighbours are an element's atoms up to 1.25 times as far as its nearest. A segregation energy is a form's energy less that of the guest's lowest form in the perfect crystal, so a negative one means that the boundary binds it. Whether the guest would dissolve or precipitate isn't tested.", "known_errors": "In our tests on 6 cases in conducting compounds, twice the area moved the lowest segregation energy by 0.03 eV on average (3% of the mean size, and at most 0.05 eV), and the change in the work of separation by 0.02 eV on average (2% of the mean size, and at most 0.03 eV). Harder searches on other potentials found a form over 0.05 eV lower, in the bulk or at the boundary, in 1 of 20 random cases, and on the faces in 1 of 20. The wider cells were of NiAl, RuAl and TiN, the searches were in those, ZrN and TaN, and neither had a silicide or an antisite. An added guest in a conducting compound has many forms. ", "lab_check": "Too few measurements could be compared to pass or fail our segregation energies in conducting compounds. Against the only one, a loosely measured free energy in NiAl, r²SCAN bound the guest too strongly, by 438% of the measured size.", "clean_boundary": {"method": "r²SCAN", "crystal": "CsCl type", "sigma": 3, "disorientation_deg": 60.0, "energy_J_m2": 0.834, "excess_volume_A": 0.34, "work_of_separation_J_m2": 3.69, "roomiest_hole_radius_A": 1.94, "roomiest_hole_radius_in_the_bulk_A": 1.6, "repeat_in_coincidence_cells": 1, "found_by": "A search of 665 trials on interatomic potentials, ranked by the learned PET-MAD, varied the grains' slide, the boundary's number of atoms and its repeat, at the crystal's composition. r²SCAN relaxed the lowest candidates, and this is the lowest of those that ended soundly, or the simplest that ties with it."}, "in_the_perfect_crystal": [{"form": "interstitial", "r²SCAN": {"nearest_site_of_the_clean_cell_A": 1.43, "guest_to_neighbours_A": {"Ni": [1.85, 1.85], "Al": [1.98, 1.98, 1.98, 1.98]}, "guest_Voronoi_volume_A3": 7.3, "largest_move_of_the_host_A": 0.42, "guest_Bader_charge_e": -2.29}}, {"form": "interstitial", "r²SCAN": {"nearest_site_of_the_clean_cell_A": 1.43, "guest_to_neighbours_A": {"Al": [1.79, 1.79], "Ni": [2.0, 2.0, 2.0, 2.0]}, "guest_Voronoi_volume_A3": 7.2, "largest_move_of_the_host_A": 0.35, "guest_Bader_charge_e": -1.92, "above_the_lowest_eV": 0.16}}], "at_the_boundary": [{"form": "interstitial, on the plane", "such_places_per_nm2": 21.12, "r²SCAN": {"nearest_site_of_the_clean_cell_A": 1.75, "guest_to_neighbours_A": {"Ni": [1.9, 1.9], "Al": [1.99, 1.99, 2.07, 2.07]}, "guest_Voronoi_volume_A3": 8.2, "largest_move_of_the_host_A": 0.17, "guest_Bader_charge_e": -2.19, "segregation_energy_eV": -1.22}}, {"form": "interstitial, 1.0 Å from the plane", "such_places_per_nm2": 42.24, "r²SCAN": {"nearest_site_of_the_clean_cell_A": 1.46, "guest_to_neighbours_A": {"Al": [1.8, 1.8], "Ni": [1.94, 1.98, 1.99]}, "guest_Voronoi_volume_A3": 8.7, "largest_move_of_the_host_A": 0.35, "guest_Bader_charge_e": -1.87, "segregation_energy_eV": -0.46}}, {"form": "interstitial, 1.2 Å from the plane", "such_places_per_nm2": 42.24, "r²SCAN": {"nearest_site_of_the_clean_cell_A": 1.43, "guest_to_neighbours_A": {"Al": [1.84, 2.0, 2.0], "Ni": [1.87, 1.92]}, "guest_Voronoi_volume_A3": 8.6, "largest_move_of_the_host_A": 0.45, "guest_Bader_charge_e": -2.05, "segregation_energy_eV": -0.23}}, {"form": "interstitial, 2.7 Å from the plane", "such_places_per_nm2": 42.24, "r²SCAN": {"nearest_site_of_the_clean_cell_A": 1.38, "guest_to_neighbours_A": {"Al": [1.81, 1.82], "Ni": [1.95, 1.97, 2.02, 2.02]}, "guest_Voronoi_volume_A3": 7.3, "largest_move_of_the_host_A": 0.47, "guest_Bader_charge_e": -1.89, "segregation_energy_eV": -0.18}}, {"form": "interstitial, 3.5 Å from the plane", "such_places_per_nm2": 42.24, "r²SCAN": {"nearest_site_of_the_clean_cell_A": 1.43, "guest_to_neighbours_A": {"Ni": [1.85, 1.87], "Al": [1.93, 1.98, 1.98, 2.01]}, "guest_Voronoi_volume_A3": 7.3, "largest_move_of_the_host_A": 0.43, "guest_Bader_charge_e": -2.26, "segregation_energy_eV": -0.1}}], "lowest_form": {"segregation_energy_eV": {"r²SCAN": -1.22, "PBEsol": -1.16, "RPBE": -1.08}, "agreement": "The methods agree on the sign. In r²SCAN, PBEsol and RPBE the boundary binds the guest. They span 0.14 eV, or 11% of the largest."}, "cohesion": {"method": "The cell is parted at the weakest cut that was found for the clean boundary (others may be as weak) by 13 Å of vacuum, with a dipole correction, and relaxed. The change in the work of separation is the guest's energy on the faces less that in its lowest form at the boundary (Rice and Wang's measure), so a positive one strengthens it and a negative one embrittles it. This is ideal brittle parting, with no plasticity, and it matters only as far as the guest gathers there. r²SCAN relaxed 3 of the potential's forms on the faces.", "lab_check": "Too few measurements could be compared to pass or fail our changes to cohesion in conducting compounds. r²SCAN had the right sign for 0 of 2 guests that mechanical tests find to strengthen NiAl's boundaries, or for 2 of 2 with the guest left where the cut finds it. No other compound was checked.", "doubts": ["Some of these results are doubtful; see the notes after them."], "with_the_guest_in_its_lowest_form_on_or_just_under_either_face": {"form": "added, 0.2 Å beyond the outermost plane of a face that ends in Al", "r²SCAN": {"guest_to_neighbours_A": {"Ni": [1.88], "Al": [1.9, 1.9, 2.04]}, "largest_move_of_the_host_A": 0.25, "guest_Bader_charge_e": -2.11, "change_in_work_function_eV": -0.11, "segregation_energy_eV": -1.85}, "change_in_work_of_separation_eV_per_guest": {"r²SCAN": -0.63, "PBEsol": -0.57, "RPBE": -0.7}, "at_this_coverage": {"r²SCAN": {"J_m2": -0.18, "percent_of_the_clean_work": -4.8}}, "agreement": "The methods agree on the sign. In r²SCAN, PBEsol and RPBE it lowers the work of separation of the boundary. They span 0.13 eV, or 19% of the largest."}, "with_the_guest_left_where_that_cut_finds_it": "the same form", "notes_on_the_results": {"doubts": ["So its faces are metastable, and the value of a guest that disturbs them is unsure by up to about 0.7 eV."]}}, "structure": {"about": "The lowest form at the boundary, relaxed in r²SCAN, in Å, from the guest outwards. The boundary is normal to z.", "cell": [[8.1, 0.0, 0.0], [4.05, 7.015, 0.0], [0.0, 0.0, 27.127]], "atoms": "N 0.00 0.00 0.00; Ni 0.00 1.46 -1.21; Ni 0.00 1.46 1.21; Al 0.00 -1.04 1.70; Al 0.00 -1.04 -1.70; Al -2.07 0.03 0.00; Al 2.07 0.03 0.00; Ni -2.05 -2.24 1.19; Ni -2.05 -2.24 -1.19; Ni 2.06 -2.24 1.19; Ni 2.06 -2.24 -1.19; Ni -2.03 0.12 2.61; Ni -2.03 0.12 -2.61; Ni 2.04 0.13 2.61; Ni 2.04 0.12 -2.61; Al 0.00 -3.43 0.00; Al -2.06 2.47 1.81; Al -2.06 2.47 -1.81; Al 2.07 2.47 1.81; Al 2.07 2.47 -1.81; Al 0.00 1.29 3.55; Al 0.00 1.29 -3.55; Ni 0.00 -3.35 2.57; Ni 0.00 -3.35 -2.57; Ni 0.00 -1.04 4.24; Ni 0.00 -1.04 -4.24; Ni 4.05 1.26 1.19; Ni 4.05 1.26 -1.19; Al -4.05 -1.07 1.84; Al -4.05 -1.07 -1.84; Al -2.03 -2.21 3.54; Al -2.03 -2.21 -3.54; Al 2.03 -2.21 3.54; Al 2.03 -2.21 -3.54; Al -4.05 -3.31 0.00; Ni -2.03 2.46 4.32; Ni -2.03 2.46 -4.32; Ni 2.03 2.46 4.32; Ni 2.03 2.46 -4.32; Al 2.02 0.12 5.13; Al 2.02 0.12 -5.13; Al -2.02 0.12 5.13; Al -2.02 0.12 -5.13; Al 4.05 1.30 3.54; Al 4.05 1.30 -3.54; Ni -4.05 -3.42 2.61; Ni -4.05 -3.42 -2.61; Ni -4.05 -1.06 4.35; Ni -4.05 -1.06 -4.35; Al 0.00 -3.37 5.12; Al 0.00 -3.37 -5.12; Ni 0.00 1.29 6.00; Ni 0.00 1.29 -6.00; Ni 2.03 -2.21 5.99; Ni 2.03 -2.21 -5.99; Ni -2.03 -2.21 5.98; Ni -2.03 -2.21 -5.98; Al 0.00 -1.05 6.77; Al 0.00 -1.05 -6.77; Ni 4.05 1.30 5.98; Ni 4.05 1.30 -5.98; Al -4.05 -3.39 5.14; Al -4.05 -3.39 -5.14; Al 2.03 2.46 6.80; Al 2.03 2.46 -6.80; Al -2.03 2.46 6.80; Al -2.03 2.46 -6.80; Ni 2.02 0.12 7.60; Ni 2.02 0.12 -7.60; Ni -2.02 0.12 7.60; Ni -2.02 0.12 -7.60; Al -4.05 -1.04 6.81; Al -4.05 -1.04 -6.81; Ni 0.00 -3.38 7.59; Ni 0.00 -3.38 -7.59; Al 0.00 1.29 8.46; Al 0.00 1.29 -8.46; Al 2.02 -2.21 8.46; Al 2.02 -2.21 -8.46; Al -2.03 -2.21 8.46; Al -2.03 -2.21 -8.46; Ni -4.05 -3.38 7.60; Ni -4.05 -3.38 -7.60; Ni 0.00 -1.05 9.27; Ni 0.00 -1.05 -9.28; Al 4.05 1.29 8.46; Al 4.05 1.29 -8.46; Ni 2.02 2.46 9.28; Ni 2.02 2.46 -9.28; Ni -2.03 2.46 9.28; Ni -2.03 2.46 -9.28; Ni -4.05 -1.05 9.28; Ni -4.05 -1.05 -9.28; Al 2.02 0.12 10.04; Al 2.02 0.12 -10.04; Al -2.03 0.12 10.04; Al -2.03 0.12 -10.04; Al 0.00 -3.38 10.04; Al 0.00 -3.38 -10.04; Ni -0.01 1.29 10.99; Ni -0.01 1.29 -10.99; Al -4.05 -3.38 10.05; Al -4.05 -3.38 -10.05; Ni 2.02 -2.22 10.98; Ni 2.02 -2.22 -10.98; Ni -2.03 -2.22 10.98; Ni -2.03 -2.22 -10.98; Ni 4.04 1.29 10.98; Ni 4.04 1.29 -10.98; Al -0.01 -1.05 11.80; Al -0.01 -1.05 -11.80; Al 2.02 2.46 11.80; Al 2.02 2.46 -11.80; Al -2.03 2.46 11.80; Al -2.03 2.46 -11.80; Al -4.06 -1.05 11.80; Al -4.06 -1.05 -11.80; Ni 2.02 0.12 12.38; Ni 2.02 0.12 -12.38; Ni -2.03 0.12 12.38; Ni -2.03 0.12 -12.38; Ni -0.01 -3.38 12.38; Ni -0.01 -3.38 -12.38; Ni -4.06 -3.38 12.38; Ni -4.06 -3.38 -12.38; Al -0.01 1.29 13.56; Al 2.02 -2.21 13.56; Al -2.03 -2.21 13.56; Al 4.04 1.29 13.56"}, "run_times": ["relaxations with the learned potential PET-MAD, which propose the guest's sites, 3 runs (128 atoms): 83 to 198 s each on 16 vCPUs (AMD EPYC, Intel Xeon).", "r²SCAN relaxation, 18 runs (128 to 129 atoms): 96 to 479 s each on 8 vCPUs (AMD EPYC, Intel Xeon).", "r²SCAN single point, with a search for lower electronic states, in the DFT code, 6 runs (128 to 129 atoms): 34 to 71 s each on one H200.", "PBEsol stresses of the perfect crystal, for its lattice, in the DFT code (2 atoms): 5 s on 16 vCPUs (AMD EPYC).", "PBEsol single point, with a search for lower electronic states, in the DFT code (129 atoms): 22 s on one H100.", "PBEsol single point, with a search for lower electronic states, in the DFT code, 5 runs (128 to 129 atoms): 19 to 28 s each on one H200.", "RPBE stresses of the perfect crystal, for its lattice, in the DFT code (2 atoms): 7 s on 16 vCPUs (AMD EPYC).", "RPBE single point, with a search for lower electronic states, in the DFT code, 2 runs (128 to 129 atoms): 21 to 23 s each on one H100.", "r²SCAN single point, with a search for lower electronic states, in the DFT code, 5 runs (129 atoms): 476 to 575 s each on 16 vCPUs (AMD EPYC, Intel Xeon).", "RPBE single point, with a search for lower electronic states, in the DFT code, 4 runs (128 to 129 atoms): 19 to 29 s each on one H200."]}